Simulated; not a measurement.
{"formula": "Bi5V2O12", "space_group": "C2", "property": "Bader charges", "method": {"name": "r²SCAN+U (U = 1 eV on V), with Bader's analysis of the density", "program": "our DFT code", "known_error": "In our tests on over 100 crystals, our DFT code's and VASP's mean charges of an element differed by 0.01 e in the median, and by about 0.3 e at most, in perchlorates, where our DFT code's match a calculation with all the electrons."}, "notes": ["Sites are numbered by element in the order of the structure's list, and are given only where an element's atoms differ by 0.05 e or more.", "A Bader charge is not an oxidation state: in a salt it's usually smaller, and in an alloy it also counts how the atoms share the space.", "Our own script averages the atoms' charges, and gives any maximum of the density on a bond between two like atoms of a non-metal or metalloid to those atoms.", "The values leave out spin–orbit coupling.", "The remaining notes are on the crystal's structure and ground state.", "r²SCAN+U can choose the wrong magnetic order, or give one to a crystal that really has none.", "A U can give moments to a compound with one d electron that really has none, as it does the metal SrVO₃, and VO₂, whose ions really pair.", "With a U, an order of the d orbitals can distort a crystal far more than it really does."], "values": {"mean_charges_e": {"Bi": 2.01, "V": 2.24, "O": -1.21}, "charges_of_unlike_sites_e": {"V1": 2.32, "V2": 2.15, "O1": -1.11, "O2": -1.24, "O3": -1.27, "O4": -1.17, "O5": -1.27, "O6": -1.19}, "mean_basin_volumes_Å3": {"Bi": 17.8, "V": 6.8, "O": 13.9}}, "structure": {"cell": {"a": 12.527, "b": 6.048, "c": 7.433, "beta": 107.02}, "sites": [["Bi", "2a", 0, 0, 0], ["Bi", "4c", 0.1853, 0.4959, 0.8571], ["Bi", "4c", 0.1881, 0.4968, 0.33], ["V", "2b", 0, 0.2025, 0.5], ["V", "2b", 0, 0.7362, 0.5], ["O", "4c", 0.0006, 0.0115, 0.6774], ["O", "4c", 0.0015, 0.4975, 0.3229], ["O", "4c", 0.1473, 0.259, 0.0756], ["O", "4c", 0.1497, 0.2609, 0.574], ["O", "4c", 0.1513, 0.7445, 0.0753], ["O", "4c", 0.1517, 0.7477, 0.5772]], "relaxed_in": "r²SCAN+U (U = 1 eV on V)", "starting_structure": "a calculated one from the Alexandria database"}, "ground_state": {"method": "r²SCAN+U", "program": "our DFT code", "energy_above_hull_meV_per_atom": 79, "magnetic_order": "antiferromagnetic"}, "notes_on_the_results": {"notes": ["The remaining notes are on the crystal's structure and ground state.", "The crystal's relaxation began in space group C2/m with 19 atoms in the primitive cell, and didn't keep that symmetry."]}, "run_times": {"this_property": ["Our DFT code, r²SCAN+U single point with Bader charges (38 atoms, 72 k-points, spin-polarised): 97 s on 16 vCPUs (AMD EPYC)."]}}